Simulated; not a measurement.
{"step": "MoCp(CO)* → Mo(Cp)* + CO*", "abbreviations": {"Cp": "cyclopentadienyl, C5H5"}, "face": "Mo(321)", "about": "Part of a network of reactions for the thermal atomic layer deposition of Mo on itself. The slab was cut from the crystal at rev-vdW-DF2's lattice (a = 3.149 Å), and is 8.2 Å thick, with its lowest 45% of atoms held. It has narrow (110) terraces, between close-packed steps. In rev-vdW-DF2's tests of this slab with Cl, CO and an adatom, a finer k-mesh than the energies' moved an energy of adsorption by up to 0.02 eV (0.9%), a wider cell (where the site was the same) by 0.010 eV (0.5%), and more held layers by 0.007 eV (0.4%), where the percentages are of those energies' mean size.", "method": "Plane-wave PAW DFT in our DFT code. rev-vdW-DF2 made the structures and vibrations, from starts that learned potentials proposed, and r²SCAN+rVV10, optB88-vdW and RPBE are single points on those structures. optB88-vdW is close kin to rev-vdW-DF2, so their agreement shows little, and RPBE has no dispersion, so it binds large fragments too weakly. A star marks what is adsorbed. Each fragment is alone in its cell on a clean face, where a film that grows is crowded and rough. Energies are electronic, with no zero-point energy unless they say so. The slab is Mo66, with its lowest 30 atoms held, in a cell of 1.11 nm² by 25 Å, with a dipole correction. Its k-mesh is 2×2 shifted for structures and 3×3 for energies, which are extrapolated from a Gaussian smearing of 0.2 eV. Each energy had a search for lower electronic states. rev-vdW-DF2's also tested for a magnet, and the other methods have spin only where it found one. Wavenumbers are with the slab held still, so by the reduced mass the stretch of a bond to one of its atoms is too low, by up to about half where that atom is much the lighter. Reactants and products are each at their lowest found, and apart, from runs that aren't among those timed here. Atoms count as bonded within 1.22 times the sum of their covalent radii plus 0.1 Å, and hollows of different stacking aren't told apart.", "search": "The learned potential PET-MAD began 18 scans and 40 guesses with the bonds half made, and refined the lowest, which it also tried at 24 other places. Another learned potential climbed from 32 copies of the lowest tops. A second search began from a low pose of MoCp(CO)* that DFT had relaxed, and DFT also tried pulling that apart. DFT tried 3 of the lowest paths, and a lower one may exist. Moves between sites and conformers are taken to be faster than the step. One calculator jumped between all these structures, which is the likely cause of any warning on its trajectory's energy.", "known_errors": ["Against 15 barriers of small molecules on Ru, Rh, Ir and NiAl, derived from measurements (three are those of functionals that match molecular beams, one of them RPBE), the mean absolute error was 0.41 eV (46% of the mean size) in rev-vdW-DF2, 0.50 (55%) in r²SCAN+rVV10, 0.35 (39%) in optB88-vdW and 0.16 (18%) in RPBE. On average rev-vdW-DF2 put the 7 from the gas 0.56 eV (77%) too low, the 5 splittings on the surface 0.29 eV (31%) too low and the 3 recombinations 0.28 eV (22%) too high. In rev-vdW-DF2, 29 differences between them of over 0.2 eV (0.87 on average) were 58% off, and 86% had the right sign. So rev-vdW-DF2 missed our pass mark (0.2 eV and 25%, with differences under 50% off and 85% right in sign). RPBE met it. Trends between faces are barely tested. No measured case had a halogen, a precursor or a large ligand, or was on Mo or a silicide.", "In all 26 whole reactions that were checked against tabulated enthalpies (of metal halides, carbonyls and RuO₄), all four methods put the way from the gaseous precursor to the film too far uphill, by a mean 1.6 to 1.9 eV a molecule (47% to 57% of the mean size). Their spread doesn't show this error, and how it's shared among the steps is unknown.", "A random 162 steps were searched again on PET-MAD alone, about three times as hard and from another seed. In rev-vdW-DF2 its top was over 0.1 eV lower (about 14% of a typical barrier) in 24, and that much higher in 11. Only 10 of the lower ones were converged saddles that lead to the products, and those were at most 0.5 eV lower.", "As a test of the program alone, VASP made r²SCAN+rVV10 single points on the same structures for 1099 steps of smaller fragments without spin. Its barriers differed from our DFT code's by a mean 0.004 eV (0.6% of their mean size), and by at most 0.03."], "outcome": "The top is a saddle that was converged on DFT's forces, with a negative curvature along its mode. DFT relaxations from its two sides gave the structures before and after it. Those could stop at 0.05 eV/Å, so either may be a shelf and no true minimum.", "top_above_the_reactants_eV": {"rev-vdW-DF2": 0.77, "r²SCAN+rVV10": 0.83, "optB88-vdW": 0.95, "RPBE": 1.31, "range": "0.54 eV, 56% of their mean size (0.18 eV without RPBE)"}, "reaction_energy_eV": {"rev-vdW-DF2": 0.47, "r²SCAN+rVV10": 0.53, "optB88-vdW": 0.65, "RPBE": 0.91, "range": "0.44 eV, 69% of their mean size (0.18 eV without RPBE)", "signs": "agree"}, "rates": {"about": "By transition-state theory, at kT/h over the highest in free energy of the top and the two sides, with no tunnelling, diffusion or count of equivalent paths. Where two fragments meet, a constant is per site, and is to be multiplied by both coverages. The adsorbate's atoms vibrate harmonically on a rigid slab, with imaginary modes and those under 50 cm⁻¹ raised to that, which understates the entropy of what is loosely bound.", "°C": [200, 300, 400], "forward": {"rev-vdW-DF2_zero_point_change_to_the_top_eV": -0.2, "rev-vdW-DF2_prefactor_over_the_top_at_300_°C_per_s": "1.5e+12", "log10_rate_constant_per_s": {"rev-vdW-DF2": [6.1, 7.2, 8.0], "r²SCAN+rVV10": [5.4, 6.6, 7.5], "optB88-vdW": [4.2, 5.6, 6.7], "RPBE": [0.3, 2.4, 3.9], "range": [5.8, 4.8, 4.1], "range_without_RPBE": [1.9, 1.6, 1.3]}}, "backward": {"rev-vdW-DF2_zero_point_change_to_the_top_eV": -0.02, "rev-vdW-DF2_prefactor_over_the_top_at_300_°C_per_s": "4.2e+12", "log10_rate_constant_per_s": {"rev-vdW-DF2": [9.7, 10.2, 10.6], "r²SCAN+rVV10": [9.6, 10.1, 10.5], "optB88-vdW": [9.6, 10.2, 10.6], "RPBE": [8.6, 9.4, 9.9], "range": [1.1, 0.8, 0.7], "range_without_RPBE": [0.1, 0.1, 0.1]}}}, "in_rev-vdW-DF2": {"apart": {"MoCp(CO)*": "Mo to 6 Mo; C to 4 Mo; O to 3 Mo", "Mo(Cp)*": "Mo to 6 Mo; C to 1 Mo (×2); C to 3 Mo (×2); H to 1 Mo (×2)", "CO*": "C to 4 Mo; O to 1 Mo"}, "along_the_path": {"before": {"eV_against_the_top_on_the_structures_mesh": -0.19, "parting_Mo1–C12_Å": 2.32, "bonded": "Mo to 6 Mo; C to 3 Mo (×3); H to 1 Mo (×2); C to 1 Mo (×2); O to 1 Mo"}, "top": {"eV_against_the_top_on_the_structures_mesh": 0.0, "parting_Mo1–C12_Å": 2.83, "bonded": "Mo to 6 Mo; C to 3 Mo (×2); H to 1 Mo (×2); C to 1 Mo (×2); C to 5 Mo; O to 1 Mo"}, "after": {"eV_against_the_top_on_the_structures_mesh": -0.18, "parting_Mo1–C12_Å": 3.76, "bonded": "Mo to 6 Mo; C to 3 Mo (×2); H to 1 Mo (×2); C to 1 Mo (×2); C to 4 Mo; O to 1 Mo"}}, "at_the_top": {"bonds_to_the_slab_Å": {"Mo1–Mo(s)": [2.49, 2.63, 2.65, 2.96, 3.01, 3.06], "C2–Mo(s)": [2.37, 2.39, 2.44], "H3–Mo(s)": [2.14], "C4–Mo(s)": [2.38, 2.39, 2.47], "H5–Mo(s)": [2.12], "C6–Mo(s)": [2.3], "C10–Mo(s)": [2.24], "C12–Mo(s)": [2.1, 2.19, 2.62, 2.66, 2.66], "O13–Mo(s)": [2.24]}, "own_bonds_Å": {"C2–C4": 1.54, "Mo1–C6": 2.51, "C4–C6": 1.51, "Mo1–C8": 2.17, "C6–C8": 1.46, "Mo1–C10": 2.58, "C2–C10": 1.52, "C8–C10": 1.46, "C12–O13": 1.33}, "bader_charge_e": -2.18, "bader_charges_e": {"Mo1": 0.47, "C2": -0.39, "C4": -0.39, "C6": -0.26, "C8": -0.21, "C10": -0.27, "C12": -0.13, "O13": -1.12}, "work_function_eV": {"clean": 4.45, "with_it": 4.07}, "d_band_centre_of_the_bonded_atoms_when_clean_eV": -0.2, "largest_move_of_a_slab_atom_Å": 0.2, "wavenumbers_cm-1": "94i 105 120 148 177 180 209 237 249 267 282 321 361 376 518 525 650 692 695 771 807 829 838 911 975 993 1013 1045 1064 1084 1130 1206 1260 1273 2531 2564 2961 2998 3051", "structure_Å": "Mo1 0.00 0.00 0.78; C2 -2.93 1.70 1.05; H3 -3.81 2.15 1.58; C4 -1.85 2.78 0.82; H5 -2.21 3.79 1.23; C6 -0.64 2.29 1.58; H7 0.05 3.02 2.01; C8 -0.96 1.11 2.38; H9 -0.62 0.97 3.41; C10 -2.24 0.63 1.88; H11 -2.86 -0.02 2.53; C12 2.24 -1.67 0.29; O13 1.58 -2.26 1.28; Mo(s) 1.10 -1.59 -1.59; Mo(s) -0.88 0.26 -1.53; Mo(s) 0.05 2.62 -0.59; Mo(s) 2.07 0.78 -0.65; Mo(s) -2.88 -0.47 0.04; Mo(s) -0.90 -2.38 0.04; Mo(s) -2.86 2.16 -1.35; Mo(s) -5.03 1.36 0.02; Mo(s) -1.88 4.63 -0.69; Mo(s) 3.13 -3.46 -1.46; Mo(s) 4.03 -1.08 -0.65; Mo(s) 1.18 -4.10 0.07"}}, "run_times": ["a search for a fragment's poses with the learned potential PET-MAD (79 atoms): 781 s on 16 vCPUs (Intel Xeon).", "a search for a step's saddles with the learned potential PET-MAD, 2 runs (79 atoms): 870 to 1,324 s each on 16 vCPUs (AMD EPYC).", "rev-vdW-DF2 search for a saddle and its ends in our DFT code, with the learned potential PET-MAD choosing the steps, 4 runs (79 atoms): 1,084 to 2,956 s each on 16 vCPUs (Intel Xeon).", "rev-vdW-DF2 relaxation of a slab in our DFT code (66 atoms): 29 s on 16 vCPUs (AMD EPYC).", "rev-vdW-DF2 single point on a slab in our DFT code, with a search for lower electronic states, 3 runs (66 to 79 atoms): 16 to 415 s each on 16 vCPUs (AMD EPYC, Intel Xeon).", "r²SCAN+rVV10 single point on a slab in our DFT code, with a search for lower electronic states, 2 runs (66 to 79 atoms): 117 to 441 s each on 16 vCPUs (AMD EPYC, Intel Xeon).", "optB88-vdW single point on a slab in our DFT code, with a search for lower electronic states, 2 runs (66 to 79 atoms): 36 to 78 s each on 16 vCPUs (AMD EPYC).", "RPBE single point on a slab in our DFT code, with a search for lower electronic states, 2 runs (66 to 79 atoms): 34 to 55 s each on 16 vCPUs (AMD EPYC).", "searches for saddles and their ends with a learned potential, and not DFT (79 atoms): 30 s on one shared H100.", "rev-vdW-DF2 force constants of an adsorbate by finite differences in our DFT code, 3 runs (79 atoms): 351 to 680 s each on 16 vCPUs (AMD EPYC)."]}